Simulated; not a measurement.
{"formula": "DyPaPo4", "space_group": "Imm2", "property": "orbital make-up of the electronic states", "method": {"name": "r²SCAN+rVV10, with Löwdin's projections of the states", "program": "our DFT code", "known_error": "In our tests on 61 crystals, our DFT code and VASP agreed within 0.05 eV on a centre and 1 point on a share nine times in ten, but another choice of orbitals often changes a share by 10 to 60% of itself, and typically moves a centre by 0.1 eV, or by 0.3 for an early metal's d and 0.7 for a metal's p."}, "notes": ["Our DFT code projects the states on free atoms' orbitals, made orthogonal by Löwdin's method, and our own script averages over energy, so counts and shares are approximate.", "A shell's centre is the mean energy of the middle 80% of its filled states, over all its element's atoms, and its marks are the means around their 10% and 90% points. Its count includes its share of the bonds, so a formally empty shell has one too.", "Energies are from the Fermi level, and states are counted down to −12 eV, or −17 for Dy 5d, Pa 6d and Po 6p. A shell may have gaps between its marks, so its centre is a mean and needn't be a level. Weight in a distant band can pull a mark far out, and the centre too.", "In reality the 5f states of Pa are much changed by spin–orbit coupling and by correlation, which are left out, so their figures are only a rough guide.", "Densities of states are of both spins, and are converged to about 5%, except beside narrow peaks and in dips. Those at the Fermi level are averaged over about 0.1 eV, so beside a steep edge they take in its tail.", "The rest of the states lies in shells that aren't named, such as most elements' outer s, or in no orbital, as between the atoms. Most metals' empty p shells aren't projected on, so their neighbours' counts and shares take in part of that weight.", "The d shells of Dy and Pa are wide enough to take in part of the neighbours' states, so their weight in the filled states and at the Fermi level can be too high.", "These states are calculated without spin–orbit coupling, which would split Po 6p.", "The remaining notes are on the crystal's structure and ground state.", "Nearly all the compounds of Po from which the hull is built are copies of like elements' compounds, so a missing competing phase is likelier than usual.", "Few compounds of Pa have been made, so a missing competing phase is likelier than usual.", "Dy is calculated as trivalent, with its 4f electrons held in the core, so their moment and levels are left out. Its PAW file is pslibrary's, regenerated with an added f projector that was set by agreement with VASP.", "A partly filled 5f shell has several states in r²SCAN, and a calculation can end in one that is up to 0.1 eV per atom above the lowest, with another gap and another ranking of the magnetic orders. In our tests, r²SCAN's volumes for metals with moments on uranium, plutonium or americium ran from 6% too small to 15% too large.", "The ground state's moments on protactinium are the spins alone, without the orbital moments that spin–orbit coupling brings. The real moments on protactinium, and their order, may be quite different, and in many such metals they vanish.", "DFT can miss strong correlation in the 5f bands of protactinium, so the real states at the Fermi level may be quite different.", "The ground state's values with spin–orbit coupling are our DFT code's without it, plus the changes that VASP finds in r²SCAN, since our DFT code can't add it with our PAW files that hold 4f electrons in the core.", "r²SCAN+rVV10 can give a metal moments that are too large, or that the real one lacks, and can choose the wrong order."], "caution": "The crystal's structure or ground state is in some doubt; see the notes after the results.", "values": {"filled_shells": {"Dy 5d": {"electrons_per_atom": 2.0, "centre_eV": -2.85, "lower_mark_eV": -9.3, "upper_mark_eV": -1.1}, "Pa 6d": {"electrons_per_atom": 2.8, "centre_eV": -3.4, "lower_mark_eV": -10.8, "upper_mark_eV": -1.2}, "Pa 5f": {"electrons_per_atom": 1.8, "centre_eV": -1.09, "lower_mark_eV": -2.7, "upper_mark_eV": -0.3}, "Po 6p": {"electrons_per_atom": 4.2, "centre_eV": -2.95, "lower_mark_eV": -4.9, "upper_mark_eV": -1.3}}, "states_at_the_fermi_level_per_eV_per_atom": 0.21, "mean_states_per_eV_per_atom_in_ranges_from_the_fermi_level": {"−1.5 to 0 eV": 0.46, "−0.3 to 0 eV": 0.19, "0 to 0.3 eV": 0.67, "0 to 1.5 eV": 1.52}, "shares_at_the_fermi_level_percent": {"Pa 5f": 51, "Po 6p": 28, "Dy 5d": 10, "Pa 6d": 8, "the rest": 4}, "states_at_the_fermi_level_per_eV_per_atom_of_its_element": {"Dy 5d": 0.12, "Pa 6d": 0.1, "Pa 5f": 0.65, "Po 6p": 0.09}}, "structure": {"cell": {"a": 4.23, "b": 6.42, "c": 14.481}, "sites": [["Dy", "2a", 0, 0, 0], ["Pa", "2a", 0, 0, 0.2733], ["Po", "2b", 0, 0.5, 0.3407], ["Po", "2b", 0, 0.5, 0.9354], ["Po", "4d", 0, 0.2515, 0.6378]], "relaxed_in": "r²SCAN+rVV10", "starting_structure": "a guess, made by putting other elements into another crystal's structure, with its cell estimated from like compounds, by learned potentials and a fit to DFT's volumes"}, "ground_state": {"method": "r²SCAN+rVV10", "program": "our DFT code", "energy_above_hull_meV_per_atom": 0, "magnetic_order_without_4f_moments": "antiferromagnetic", "kind_of_order_is_decided_in_this_method": false}, "notes_on_the_results": {"notes": ["Within 1.5 eV of the Fermi level the density of states, per eV and atom and averaged over about 0.1 eV, is highest (2.30) at +0.90 eV. It stays above half of that from +0.28 to +1.38 eV. Within 1.5 eV of the Fermi level it is lowest (0.18) at −0.10 eV.", "The remaining notes are on the crystal's structure and ground state.", "The magnetic order is undecided, since the lowest states are too close to rank with confidence.", "Spin–orbit coupling takes the ground state's density of states at the Fermi level from 0.21 to 0.29 per eV per atom."]}, "run_times": {"this_property": ["Our DFT code, r²SCAN+rVV10 single point with density of states (12 atoms, 162 k-points, 800-point k-mesh for the density of states, spin-polarised): 95 s on 16 vCPUs (AMD EPYC)."]}}